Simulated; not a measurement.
{"formula": "Co2Ni", "space_group": "C2/m", "property": "relaxed structure and formation energy", "method": {"name": "r²SCAN", "program": "dft", "known_error": "On magnetic metals in our tests, it missed measured formation enthalpies by 0.08 eV per atom and volumes by 2% on average. Its competing phases and elements may have used any of our builds. Put on one zero, their energies agreed within 0.13 meV per atom in nine of ten, but about one magnetic run in fifty ended in another state."}, "notes": ["A learned potential took the relaxation's first steps, and DFT finished it. No distortion of lower symmetry was looked for, except any that an order of spins or orbitals brings, so the crystal may be unstable against one.", "The hull is built from a list of measured and predicted phases of these elements, in the same method. Most of those were relaxed by a learned potential and then loosely by DFT, which in a few left the potential's cell as it was.", "In our tests the cohesive energies of 22 transition metals missed by 0.4 eV per atom on average, and a compound carries its elements' errors in proportion.", "The states at the Fermi level are averaged over about 0.1 eV.", "A label such as Co1 counts that element's sites, in the structure's order.", "The formation energy is relative to ferromagnetic fcc Co (lower in r²SCAN than its usual form) and ferromagnetic fcc Ni.", "r²SCAN puts the magnetic metals Cr, Fe and Co too low in energy beside many of their compounds, so one that has been made can seem unstable, most of all where that element is among its competing phases. In our tests, the formation energies of CoSb, Co₂P, Zr₂Co, HfCo₂, FeGe, FeSi and Cr₃Si lay about 0.1 to 0.2 eV per atom above measured ones, but those of Pt's alloys with Cr or Fe (CrPt₃, FePt, FePt₃ and Fe₃Pt) lay about as far below.", "r²SCAN can give a metal moments that are too large, or that the real one lacks, and can choose the wrong order."], "structure": {"cell": {"a": 7.858, "b": 3.469, "c": 4.955, "beta": 108.91}, "sites": [["Co", "2a", 0, 0, 0], ["Co", "2c", 0, 0, 0.5], ["Co", "4i", 0.3338, 0, 0.1668], ["Ni", "4i", 0.3313, 0, 0.6644]], "relaxed_in": "r²SCAN", "before_relaxation": {"source": "a calculated one from the Alexandria database", "space_group": "C2/m", "cell": {"a": 7.888, "b": 3.519, "c": 4.973, "beta": 108.72}, "sites": [["Co", "2a", 0, 0, 0], ["Co", "2c", 0, 0, 0.5], ["Co", "4i", 0.3331, 0, 0.1655], ["Ni", "4i", 0.3335, 0, 0.6667]]}}, "values": {"formation_energy_eV_per_atom": 0.001, "energy_above_hull_meV_per_atom": 23, "cohesive_energy_eV_per_atom": 4.7, "band_gap_eV": 0.0, "states_at_fermi_level_per_eV_per_atom": 0.93, "unenhanced_sommerfeld_coefficient_mJ_per_K2_per_mol_of_atoms": 2.19, "density_g_per_cm3": 9.18, "volume_Å3_per_atom": 10.65, "magnetic_order": "ferromagnetic", "kind_of_order_is_decided_in_this_method": true, "net_moment_μB_per_formula_unit": 4.36, "dimensions_of_bonding": 3, "is_polar": false, "nearest_neighbours_Å": {"Ni–Ni": 2.44, "Co–Co": 2.46}, "neighbours": {"Co1": "8 Co (4 at 2.47 and 4 at 2.48 Å) and 4 Ni at 2.47 Å [cuboctahedron]", "Co2": "6 Co (4 at 2.46 and 2 at 2.48 Å) and 6 Ni (2 at 2.46 and 4 at 2.48 Å) [cuboctahedron]", "Co3": "7 Co (4 at 2.46, 2 at 2.47 and 1 at 2.48 Å) and 5 Ni (3 at 2.47, 1 at 2.48 and 1 at 2.49 Å) [cuboctahedron]", "Ni": "2 Ni at 2.44 Å and 10 Co at 2.46 to 2.49 Å [cuboctahedron]"}, "lowest_mixture_of_other_formulas": [{"formula": "Co3Ni", "space_group": "P6_3/mmc", "share_of_atoms": 0.667, "formation_energy_eV_per_atom": -0.021, "structure_is_from": "the Materials Project"}, {"formula": "CoNi", "space_group": "Pmma", "share_of_atoms": 0.333, "formation_energy_eV_per_atom": -0.024, "structure_is_from": "our own calculations"}], "energy_above_that_mixture_meV_per_atom": 23}, "notes_on_the_results": {"notes": ["Another structure of this formula, one from Alexandria in space group Cmcm, lies 8 meV per atom below the crystal. That structure has a formation energy of −0.007 eV per atom and 10.6 Å³ per atom, and is listed with 6 atoms in its primitive cell. On its own mesh of k-points, that structure's gap is zero in r²SCAN."]}, "run_times": {"relaxation_and_ground_state": ["The learned potential PET-OMat, first guess at the structure, which DFT may not use (6 atoms): 11 s on 4 vCPUs (AMD EPYC).", "r²SCAN single point, 12 runs (6 atoms): from 9 s (135 k-points, spin-polarised) to 25 s (480 k-points, spin-polarised, light settings) on 4 vCPUs (AMD EPYC), summing to 3.6 min.", "r²SCAN single point, 20 runs (spin-polarised): from 10 s (12 atoms, 240 k-points, light settings) to 33 s (12 atoms, 735 k-points) on 16 vCPUs (AMD EPYC), summing to 5.3 min.", "r²SCAN relaxation, 6 runs (spin-polarised): from 14 s (6 atoms, 576 k-points, 4 steps) to 40 s (12 atoms, 315 k-points, 8 steps) on 16 vCPUs (AMD EPYC), summing to 2.9 min.", "r²SCAN single point with band energies, 2 runs (6 atoms, 1,470 k-points, bands at 430 k-points, spin-polarised): 21 to 23 s each on 16 vCPUs (AMD EPYC).", "Together these used 2.6 vCPU-hours."]}}